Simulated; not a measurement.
{"film": "TiSi2", "face": "C54-TiSi₂(131)", "precursor": "TiF4", "co_reactants": ["SiH4", "H2"], "about": "A calculated cycle of thermal atomic layer deposition (ALD), in growth on one face of the film itself, so it says nothing of nucleation on another material. Its values are calculated, and use a measurement only where they say so. The precursor and the process may never have been tried, and volatility wasn't calculated. * marks an adsorbed species, (g) a gas and (s) a solid. Formulas show which atoms are joined, and no multiple bonds.", "caveat": "In rev-vdW-DF2's tests of this slab with Cl, CO and an adatom, a finer k-mesh than the energies' moved an energy of adsorption by up to 0.01 eV (0.8%), a wider cell (where the site was the same) by 0.008 eV (0.5%), and more held layers by 0.01 eV (0.7%), where the percentages are of those energies' mean size. By rev-vdW-DF2's static energies this ending would take up more Si even at the film's Si-poor limit, so a lone fragment here binds to a face that would probably be partly covered. The film is taken to be this form of the crystal, though it may grow in another, or be amorphous.", "series": ["Thermal ALD on C54-TiSi₂(131) with SiH4 and then H2, in which the metal's precursor changes", "Thermal ALD on C54-TiSi₂(131) from TiF4, in which the co-reactant changes", "Thermal ALD from TiF4 and SiH4 and then H2, in which the film or its face changes"], "conditions": "TiF4 at 10 Pa for 2 s, then SiH4 at 100 Pa for 10 s, then H2 at 100 Pa for 10 s, each followed by 5 s in vacuum.", "method": {"slab": "The slab was cut from the crystal at rev-vdW-DF2's lattice (a = 4.805, b = 8.267, c = 8.541 Å), and is 7.5 Å thick, with its lowest 50% of atoms held and Si and Ti outermost. In rev-vdW-DF2 its surface energy is 10% above that of the lowest face that was tried, (111), at chemical potentials midway between those of the film's equilibria with its two neighbouring solids.", "dft": "Plane-wave PAW DFT in our DFT code. Each adsorbed fragment and each step was calculated alone on a slab about 11 to 14 Å wide. Learned potentials proposed poses and paths, and rev-vdW-DF2 gave the structures and the adsorbates' harmonic vibrations. r²SCAN+rVV10, optB88-vdW and RPBE are single points on those. optB88-vdW is close kin to rev-vdW-DF2, so their agreement shows little. RPBE has no dispersion, and can leave a molecule unbound on those structures, which acts as a false barrier to its landing, so its kinetics means little for bulky precursors.", "network": "The steps were listed by rule: the loss of each ligand, the scissions of small fragments, chosen transfers of H and of ligands, and the ways to volatile products. A step outside that list may be faster. A metal complex or silane that any of our cycles doses is taken only in the pose in which it lands, even where a step makes it on the face. Some have a form that is lower by 0.2 to about 2 eV, so such a step can be far too slow.", "rates": "Harmonic transition-state theory, on the adsorbates' own modes less a saddle's lowest, with those under 50 cm⁻¹ raised to that, and ideal gases with their full entropy. There's no tunnelling, and equivalent paths count once. Diffusion and a molecule's landing in its adsorbed state are assumed to have no barrier. An atom joins or leaves a solid, with no barrier, as a bare adatom. On a flat face a lone one usually lies well above the solid, so the last ligand may leave more easily at a real step or island. A metal atom can also do so with one of the face's O, as at a kink, and in a further run with one halogen. Either can give etching, which may or may not be real. Where DFT's layers of a compound film's own elements, or of Al or Zn, gather into islands, atoms also pass straight between those and the solids, which can speed etching as well as growth, though a step's values are a lone adatom's. Other atoms first have to leave theirs.", "simulation": "Our own mean-field rate equations, with 15 sites a nm² and nothing fitted to measurements, ran from the clean face for up to 100 cycles. Residues can go on building up for thousands, so even a growth that isn't marked as still changing may later fall, or stop. By-products never return, one with a metal, Si or B but no C or H leaves no faster than its vapour pressure in that functional allows (where it isn't also a reactant, and the calculated solids and 100 Pa of O2 can make it up; RPBE's is often many powers of ten above the others', and can give false etching), and the face keeps its structure. In a cycle, residues stay on top and block the face, and a solid that their chemical potentials favour is only noted. The precursor was also run by itself, on the steps that all its cycles on this face share, and once more with its metal's carbides, nitrides, oxides and phosphides free to grow and one atomic layer of the film within reach. Any carbon of its own can also become graphite, with no barrier, in a third such run, and in no other. In those three its own O, and its N except on a nitride, are crowded as its other fragments are. No other solid has a surface of its own, so the model can miss the growth of an oxide that ends a real window. The cycles ended sooner only where they repeated exactly, or were very slow to integrate. Any others are marked as still changing if their deposit varied by over 5% plus 0.005 atoms a nm² in the last 30, unless they swing. A swing's mean can depend on the time steps. The metal and each calculated compound of the film's two elements can grow, with no barrier to nucleation or to mixing, though a bare metal atom reaches a compound only through its pure solid, and one atomic layer of the earlier film can react in each cycle, or in the whole of a reactant's run by itself. Many windows rest on that depth. Si or B that nothing takes up stays adsorbed, so its dose limits itself by assumption. Bare foreign adatoms that are under 1e-20 a site name no solid, unless the face also holds islands of them, or bare carbon chains.", "crowding": "A fragment's binding weakens as in DFT's layers of it, or of one with the same two or more atoms other than H, and steeply beyond the densest, which a small cell can make too sharp for a large ligand. Any other, and NH3, is raised by the layer's spreading pressure times its van der Waals footprint, and if it's volatile by at most its binding. Any attraction in DFT's layers is left out, unless single atoms gather into islands. A gas with a calculated vapour pressure counts as volatile above 1e-4 Pa, a sharp switch that can itself start or stop the growth. Only this cycle's own layers lend their curves, so another cycle on this face may crowd the same fragment differently. A molecule that may lie on top of the layer takes almost no room, so one that evaporates slowly can pile up past a layer. A metal complex's saddle is raised as its reactants are, and any other by the mean of its two sides. There are no hydrogen bonds between unlike species, so NH3 and H2O are hindered too much. In 5678 of our rev-vdW-DF2 calculations of a fragment or a saddle in a layer of another, made after this rule was chosen, the mean rise was 0.52 eV, and 0.80 eV by this rule, whose mean error was 0.50 eV (77% of the rises' mean size). 40% of those layers were of O, CO, Cl or F, and 75% on pure metals. A full layer can jam, since a step's products need their whole size in it, which can give a false lack of growth. Growth can be very sensitive to those sizes: making one residue 7% smaller cut one cycle's a hundredfold, and giving fragments that differ only in H their own sizes, in place of one, moved some onsets by over 200 K, in several functionals alike. The model also assumes that H crowds only H, that bare metal atoms crowd only each other, that a co-reactant's own O, N, halogen, Si, B, Al or Zn species crowd only each other (but for O beside a halide or oxide precursor), and that all the rest crowd each other. In DFT's layers those groups do crowd each other. The assumption stands in for a real layer's defects and for reactions on top of it, so the groups' amounts can add up to more than a real face holds. One further run has a single group."}, "checks_against_measurements": ["This model missed our pass mark against published processes (70% of each outcome right, and temperatures within 50 K, better than guessing their median and 75% in order). So did an earlier version, whose cases guided its changes. It ran at its own doses, on flat faces, and is fitted to no case, but wasn't built blind to any. Growth counted, self-limited or not, at any temperature that the paper tried, unless one foreign solid stayed favoured. The figures are rev-vdW-DF2's. Its new cases are too few for a pass. Of 6 processes that grew the metal, it grew it in 3, but all of those are just old cases with one more dose. In 6 that grew an oxide or a nitride, it grew no metal, but nothing else either. For 7 precursors, its temperatures of decomposition were a mean 219 K from the published ones (42% of the absolute temperature; +162 K with its sign), or 120 K (23%; +40 K) if their carbon can become graphite, against 85 K for guessing their median. Many of the published ones are only upper bounds, and one is disputed. On the old cases, which are no test of the changes, it grew the metal in 19 of the 24 that did (RPBE in 4, and rev-vdW-DF2 in 2 if every adsorbate crowds every other), and wrongly in 3 of the 11 that didn't. It was off by 78 K (16%; +58 K) in 18 lowest reported temperatures of growth, against 47 K for guessing, and by 267 K (50%; +255 K) in 8 of decomposition, or 126 K (24%; +37 K) with graphite, against 86 K. Temperatures outside 50 to 650 °C count as those ends, and without graphite 9 of the 15 precursors didn't decompose below 650 °C. Most of the processes that grew the metal burn the ligands of Ru, Rh or Ir, and none confirms the model's growth from a chloride, or of a silicide or an aluminide.", "The model also missed our pass mark on published processes for Co, Cu, Ni, Pt, W and four nitrides, with no silicide or aluminide among them. They were listed beforehand, but the model was then changed after runs on closely related cycles, and a few weren't calculated. In rev-vdW-DF2 it grew the metal in 13 of 15 that did (7 if every adsorbate crowds every other, and 4 in RPBE), though two of those were only a Cu precursor's own decomposition. The count stayed at 13 until more of nitrogen's steps were added, which made it 14, but that came after these results had been seen, so the gain is no test. It grew the metal in just 2 of 12 more that had been set aside as poorer tests. It grew a conducting nitride in 2 of 10 that did, and only from 450 °C. Of 28 that gave an oxide, another nitride or nothing, it wrongly grew the conductor in 11 (4 with that crowding), and nothing in 14. With O₂ or O₃ as the only co-reactant, all 12 processes of Co, Cu, Ni and W really gave oxides, but it gave the metal in 7. It was off by a mean 122 K (23% of the absolute temperature; +89 K with its sign) in 11 lowest reported temperatures of growth, most of all on the nitrides, against 79 K for guessing their median. In 11 temperatures of decomposition, many only bounds and none on Cu or Ni, it was off by 264 K (51%; +264 K), or 135 K (26%; +84 K) with graphite, against 66 K. Those figures count as 650 °C the 2 that didn't grow below that, and the 7 that didn't decompose (1 with graphite).", "Against the tabulated enthalpies of 26 whole reactions of 12 precursors (halides, carbonyls and RuO₄), for each molecule of precursor, the mean absolute error was 1.57 eV (47% of the mean size) in rev-vdW-DF2, 1.59 (47%) in r²SCAN+rVV10, 1.94 (57%) in optB88-vdW and 1.76 (52%) in RPBE. Every one was too far uphill in every method, so the methods' spread doesn't show this error. VASP repeated three of them in all but RPBE, and was a further 0.05 to 0.36 eV uphill (2% to 13% of the error). In rev-vdW-DF2, 93 differences between them of over 0.3 eV (5.1 on average) were 15% off, and 95% had the right sign. So rev-vdW-DF2 missed our pass mark (0.5 eV and 15%). For 3 that burn two precursors' ligands, the mean absolute error was 5.53 eV (8.9% of the mean size) in rev-vdW-DF2, 4.46 (7.1%) in r²SCAN+rVV10, 5.67 (9.1%) in optB88-vdW and 4.88 (7.8%) in RPBE. So rev-vdW-DF2 missed our pass mark (the same).", "Against 15 barriers of small molecules on Ru, Rh, Ir and NiAl, derived from measurements (three are those of functionals that match molecular beams, one of them RPBE), the mean absolute error was 0.41 eV (46% of the mean size) in rev-vdW-DF2, 0.50 (55%) in r²SCAN+rVV10, 0.35 (39%) in optB88-vdW and 0.16 (18%) in RPBE. On average rev-vdW-DF2 put the 7 from the gas 0.56 eV (77%) too low, the 5 splittings on the surface 0.29 eV (31%) too low and the 3 recombinations 0.28 eV (22%) too high. In rev-vdW-DF2, 29 differences between them of over 0.2 eV (0.87 on average) were 58% off, and 86% had the right sign. So rev-vdW-DF2 missed our pass mark (0.2 eV and 25%, with differences under 50% off and 85% right in sign). RPBE met it. Trends between faces are barely tested. No measured case had a halogen, a precursor or a large ligand, or was on Mo or a silicide.", "Against 9 binding energies of H, O and small molecules on Ru, Rh and Ir, derived from measurements, the mean absolute error was 0.33 eV (29% of the mean size) in rev-vdW-DF2, 0.49 (43%) in r²SCAN+rVV10, 0.33 (29%) in optB88-vdW and 0.29 (25%) in RPBE. In rev-vdW-DF2, all of them were too strong. RPBE's error is mostly that of NH₃ and two alkanes, which it binds too weakly or not at all. In rev-vdW-DF2, 7 differences between them of over 0.2 eV (0.61 on average) were 25% off, and 100% had the right sign. So rev-vdW-DF2 missed our pass mark (0.2 eV and 25%, with differences under 50% off and 85% right in sign). Trends between faces are barely tested. No measured case had a halogen, a precursor or a large ligand, or was on Mo or a compound."], "this_network": {"fragments": 25, "steps": {"with a saddle": 31, "with no saddle on their lowest proposed path": 1, "with an estimated top": 2, "dropped, since a fragment of theirs falls apart by itself": 1}, "layers": 7}, "how_steps_are_given": "Each functional's list is the reaction energy and the barrier (electronic, in eV), and log10 of the rate constant per second at 200, 300 and 400 °C. All are for the bare face, and count from reactants that lie apart, so crowding changes them. A rate is the constant times each reactant's coverage, and a landing's is for one site at its dose's pressure. The bonds and the prefactor are rev-vdW-DF2's, and the prefactor goes with the electronic barrier at 300 °C. The lists of fastest steps rank only scissions, chosen transfers and desorption, and not additions or most other reverse steps, which may be faster.", "cycle": {"simulation": "rev-vdW-DF2's at 400 °C", "outcome": "self-limited growth", "its last cycle's balance for each Ti atom, to two figures, without traces but with side reactions, which an endless supply of gas can make huge": "17 TiF4(g) + 12 SiH4(g) → TiSi2(s) + 16 TiF3(g) + 9.9 SiF2(g) + 24 H2(g)", "doubt": "For its gases to leave at 400 °C, the model's crowding has to weaken their binding: TiF3's by at least 1.4 eV. On a real face they may stay, or react in another way.", "route": "One closed route along that cycle's net flows, for one unit of TiSi2. Others run beside it, so its net reaction needn't be the balance. On balance this route takes up no H2.", "net": {"reaction": "TiF4(g) + 4 SiH4(g) → TiSi2(s) + 2 SiF2(g) + 8 H2(g)", "electronic energy, and free energy at 200, 300 and 400 °C with each gas at 1 bar, in eV": {"rev-vdW-DF2": [1.43, -1.61, -2.18, -2.77], "r²SCAN+rVV10": [2.19, -0.85, -1.42, -2.01], "optB88-vdW": [1.9, -1.14, -1.71, -2.3], "RPBE": [2.35, -0.7, -1.27, -1.85]}, "agreement": "The functionals agree on the sign at 300 °C, where they differ by up to 0.91 eV, or 55% of its mean size.", "by_other_methods": {"about": "Enthalpy at 298 K, partly from measurement. The gases and the solid's free atoms are in each method, in Gaussians, with rev-vdW-DF2's vibrations. The atoms condense by their elements' measured enthalpies of sublimation (CRC Handbook, 2000), and a compound forms from its elements in rev-vdW-DF2. It has no spin–orbit coupling, whose lowering of a heavy atom would put deposition further downhill. No rate or simulation uses it. Against the tabulated enthalpies of 12 reductions of gaseous halides and oxides by H₂, the mean absolute error was 0.46 eV (20% of the mean size) in ωB97M-V, 0.55 (23%) in ωB97M(2) and 0.35 (15%) in CCSD(T). So ωB97M-V missed our pass mark (0.5 eV and 15%). On the 26 reactions by which the slabs' methods were checked, the mean absolute error was 0.72 eV (21% of the mean size) in ωB97M-V, 0.85 (25%) in ωB97M(2) and 0.32 (9.4%) in CCSD(T). On the 3 that burn ligands, the mean absolute error was 1.68 eV (2.7% of the mean size) in ωB97M-V, 1.68 (2.7%) in ωB97M(2) and 0.32 (2.1%) in CCSD(T) (on the 1 that gave a value). No scored case had Rh or Ir.", "enthalpy_at_25_°C_eV": {"CCSD(T)": 0.62, "ωB97M-V": 0.48, "ωB97M(2)": 0.85}}}, "doses": [{"dose": "TiF4", "sum": "TiF4(g) + 1/2 Si* → TiF3* + 1/2 SiF2(g)", "steps": [{"step": "TiF4(g) → TiF4*", "rev-vdW-DF2": [-2.57, 0.0, 3.9, 3.8, 3.8], "r²SCAN+rVV10": [-2.91, 0.0, 3.9, 3.8, 3.8], "optB88-vdW": [-2.68, 0.0, 3.9, 3.8, 3.8], "RPBE": [-1.59, 0.0, 3.9, 3.8, 3.8]}, {"step": "TiF4* → TiF3* + F*", "rev-vdW-DF2": [-0.86, 0.3, 9.7, 10.3, 10.6], "r²SCAN+rVV10": [-0.86, 0.36, 9.1, 9.8, 10.2], "optB88-vdW": [-0.87, 0.31, 9.6, 10.2, 10.6], "RPBE": [-0.91, 0.21, 10.7, 11.1, 11.3], "bonds_at_the_saddle": "Ti–F 3.04 Å", "log10_prefactor": 12.9}, {"step": "Si* + F* → SiF*", "times": "1/2", "rev-vdW-DF2": [0.88, 0.99, 1.7, 3.5, 4.8], "r²SCAN+rVV10": [0.81, 0.97, 1.9, 3.7, 5.0], "optB88-vdW": [0.91, 1.02, 1.4, 3.3, 4.6], "RPBE": [0.87, 0.99, 1.7, 3.5, 4.8], "bonds_at_the_saddle": "F–Si 1.67 Å", "log10_prefactor": 12.2}, {"step": "SiF* + F* → SiF2*", "times": "1/2", "rev-vdW-DF2": [0.36, 0.4, 8.0, 8.8, 9.3], "r²SCAN+rVV10": [0.29, 0.38, 8.3, 9.0, 9.5], "optB88-vdW": [0.37, 0.42, 7.8, 8.6, 9.2], "RPBE": [0.43, 0.47, 7.3, 8.1, 8.8], "bonds_at_the_saddle": "F–Si 2.11 Å", "log10_prefactor": 12.3}, {"step": "SiF2* → SiF2(g)", "times": "1/2", "rev-vdW-DF2": [2.49, 2.49, -8.6, -4.1, -1.0], "r²SCAN+rVV10": [2.98, 2.98, -13.8, -8.4, -4.7], "optB88-vdW": [2.43, 2.43, -7.9, -3.6, -0.6], "RPBE": [1.97, 1.97, -3.0, 0.5, 2.9], "log10_prefactor": 17.8}]}, {"dose": "SiH4", "sum": "TiF3* + 4 SiH4(g) → TiSi2(s) + 3/2 SiF2(g) + 8 H2(g) + 1/2 Si*", "steps": [{"step": "TiF3* → TiF2* + F*", "rev-vdW-DF2": [-0.05, 1.04, 1.6, 3.5, 4.9], "r²SCAN+rVV10": [0.02, 0.3, 2.5, 4.0], "optB88-vdW": [-0.06, 1.03, 1.7, 3.6, 5.0], "RPBE": [0.02, 1.04, 1.6, 3.6, 4.9], "bonds_at_the_saddle": "Ti–F 3.78 Å", "log10_prefactor": 12.7}, {"step": "TiF2* → TiF* + F*", "rev-vdW-DF2": [0.96, 1.18, 0.2, 2.4, 3.9], "r²SCAN+rVV10": [0.97, 1.09, 1.1, 3.2, 4.6], "optB88-vdW": [0.93, 1.11, 0.9, 3.0, 4.4], "RPBE": [0.85, 1.21, -0.1, 2.1, 3.7], "bonds_at_the_saddle": "Ti–F 3.19 Å", "log10_prefactor": 12.8}, {"step": "SiH4(g) → SiH4*", "times": "4", "rev-vdW-DF2": [-1.11, 0.0, 5.2, 5.1, 5.1], "r²SCAN+rVV10": [-1.18, 0.0, 5.2, 5.1, 5.1], "optB88-vdW": [-1.02, 0.0, 5.2, 5.1, 5.1], "RPBE": [-0.44, 0.0, 5.2, 5.1, 5.1]}, {"step": "TiF* → Ti* + F*", "rev-vdW-DF2": [0.51, -0.1, 2.2, 3.9], "r²SCAN+rVV10": [0.65, -1.5, 1.1, 2.9], "optB88-vdW": [0.52, 0.2, 2.5, 4.0], "RPBE": [0.49, 0.8, 2.9, 4.5], "bonds_at_the_saddle": "Ti–F 3.61 Å", "log10_prefactor": 13.2}, {"step": "SiH4* → SiH3* + H*", "times": "4", "rev-vdW-DF2": [-0.57, 0.07, 12.8, 12.9, 13.0], "r²SCAN+rVV10": [-0.65, 0.09, 12.7, 12.8, 12.9], "optB88-vdW": [-0.52, 0.09, 12.6, 12.7, 12.8], "RPBE": [-0.57, 0.06, 12.9, 13.0, 13.0], "bonds_at_the_saddle": "Si–H 2.00 Å", "log10_prefactor": 13.5}, {"step": "SiH3* → SiH2* + H*", "times": "4", "rev-vdW-DF2": [-0.07, 0.37, 9.9, 10.6, 11.0], "r²SCAN+rVV10": [-0.07, 0.4, 9.7, 10.3, 10.8], "optB88-vdW": [-0.06, 0.36, 10.0, 10.7, 11.1], "RPBE": [-0.03, 0.41, 9.5, 10.2, 10.7], "bonds_at_the_saddle": "Si–H 2.75 Å", "log10_prefactor": 13.8}, {"step": "SiH2* → SiH* + H*", "times": "4", "rev-vdW-DF2": [0.02, 0.31, 10.5, 11.0, 11.4], "r²SCAN+rVV10": [0.13, 0.35, 10.1, 10.7, 11.1], "optB88-vdW": [0.03, 0.34, 10.2, 10.7, 11.2], "RPBE": [0.09, 0.32, 10.4, 10.9, 11.3], "bonds_at_the_saddle": "Si–H 2.15 Å", "log10_prefactor": 13.7}, {"step": "SiH* → Si* + H*", "times": "4", "rev-vdW-DF2": [-0.06, 0.19, 11.5, 11.9, 12.1], "r²SCAN+rVV10": [-0.04, 0.22, 11.2, 11.6, 11.8], "optB88-vdW": [-0.04, 0.22, 11.2, 11.6, 11.8], "RPBE": [-0.04, 0.19, 11.6, 11.9, 12.1], "bonds_at_the_saddle": "Si–H 1.98 Å", "log10_prefactor": 13.5}, {"step": "Si* + F* → SiF*", "times": "3/2", "values": "as above"}, {"step": "SiF* + F* → SiF2*", "times": "3/2", "values": "as above"}, {"step": "SiF2* → SiF2(g)", "times": "3/2", "values": "as above"}, {"step": "2 H* → H2*", "times": "8", "rev-vdW-DF2": [0.09, 0.53, 7.7, 8.7, 9.4], "r²SCAN+rVV10": [0.08, 0.51, 8.0, 8.9, 9.5], "optB88-vdW": [0.07, 0.58, 7.2, 8.2, 9.0], "RPBE": [0.02, 0.5, 8.0, 8.9, 9.6], "bonds_at_the_saddle": "H–H 1.12 Å", "log10_prefactor": 13.3}, {"step": "H2* → H2(g)", "times": "8", "rev-vdW-DF2": [0.39, 0.39, 10.4, 10.9, 11.3], "r²SCAN+rVV10": [0.43, 0.43, 9.9, 10.5, 11.0], "optB88-vdW": [0.38, 0.38, 10.4, 11.0, 11.3], "RPBE": [0.17, 0.17, 12.7, 12.8, 12.9], "log10_prefactor": 14.3}, {"step": "Ti* → Ti(s)", "reaction_energy_eV": {"rev-vdW-DF2": -0.28, "r²SCAN+rVV10": -0.21, "optB88-vdW": -0.27, "RPBE": -0.27}}, {"step": "1/2 Ti(s) + Si* → 1/2 TiSi2(s)", "times": "2", "reaction_energy_eV": {"rev-vdW-DF2": -0.21, "r²SCAN+rVV10": -0.22, "optB88-vdW": -0.13, "RPBE": -0.18}}]}]}, "competing_reactions": {"fastest_steps_of_each_reactant_and_ligand": {"TiF4*": [{"step": "TiF4* → TiF3* + F*", "values": "as above"}, {"step": "TiF4* + Si* → TiF3* + SiF*", "rev-vdW-DF2": [0.02, 0.97, 2.8, 4.6, 5.8], "r²SCAN+rVV10": [-0.05, 1.1, 1.3, 3.4, 4.8], "optB88-vdW": [0.04, 0.97, 2.8, 4.6, 5.8], "RPBE": [-0.05, 0.96, 2.9, 4.6, 5.9], "bonds_at_the_saddle": "Ti–F 3.51 Å, F–Si 2.34 Å", "log10_prefactor": 13.1}, {"step": "TiF4* + SiH3* → TiF3* + SiH3F*", "rev-vdW-DF2": [0.17, 1.11, 0.9, 3.1, 4.6], "r²SCAN+rVV10": [0.23, 1.28, -0.9, 1.6, 3.3], "optB88-vdW": [0.16, 1.04, 1.7, 3.8, 5.2], "RPBE": [0.17, 1.14, 0.6, 2.8, 4.4], "bonds_at_the_saddle": "Ti–F 3.41 Å, F–Si 2.32 Å", "log10_prefactor": 12.9}, {"step": "TiF4* → TiF4(g)", "rev-vdW-DF2": [2.57, 2.57, -10.0, -5.4, -2.2], "r²SCAN+rVV10": [2.91, 2.91, -13.7, -8.5, -4.8], "optB88-vdW": [2.68, 2.68, -11.2, -6.4, -3.1], "RPBE": [1.59, 1.59, 0.4, 3.1, 5.1], "log10_prefactor": 17.1}], "SiH4*": [{"step": "SiH4* → SiH3* + H*", "values": "as above"}, {"step": "SiH4* → SiH4(g)", "rev-vdW-DF2": [1.11, 1.11, 4.5, 6.4, 7.8], "r²SCAN+rVV10": [1.18, 1.18, 3.7, 5.8, 7.2], "optB88-vdW": [1.02, 1.02, 5.5, 7.2, 8.5], "RPBE": [0.44, 0.44, 11.6, 12.3, 12.8], "log10_prefactor": 16.2}, {"step": "SiH4* + F* → SiH3* + HF*", "rev-vdW-DF2": [0.86, 1.87, -6.6, -3.1, -0.7], "r²SCAN+rVV10": [0.77, 1.93, -7.3, -3.7, -1.2], "optB88-vdW": [0.99, 2.0, -8.0, -4.3, -1.8], "RPBE": [0.8, 1.87, -6.6, -3.2, -0.8], "bonds_at_the_saddle": "Si–H 2.18 Å, H–F 1.03 Å", "log10_prefactor": 13.3}], "H2*": [{"step": "H2* → H2(g)", "values": "as above"}, {"step": "H2* → 2 H*", "rev-vdW-DF2": [-0.09, 0.43, 8.0, 8.7, 9.1], "r²SCAN+rVV10": [-0.08, 0.42, 8.2, 8.8, 9.2], "optB88-vdW": [-0.07, 0.51, 7.2, 8.0, 8.5], "RPBE": [-0.02, 0.48, 7.6, 8.3, 8.8], "bonds_at_the_saddle": "H–H 1.12 Å", "log10_prefactor": 12.5}, {"step": "H2* + F* → HF* + H*", "rev-vdW-DF2": [1.34, 1.51, -4.0, -1.3, 0.6], "r²SCAN+rVV10": [1.34, 1.52, -4.0, -1.3, 0.6], "optB88-vdW": [1.44, 1.63, -5.2, -2.2, -0.2], "RPBE": [1.35, 1.55, -4.3, -1.5, 0.4], "bonds_at_the_saddle": "H–H 1.53 Å, H–F 1.02 Å", "log10_prefactor": 12.1}]}, "the_precursor_alone": {"about": "One dose and purge of the precursor on the clean face at 400 °C, in rev-vdW-DF2's simulation.", "gases_given_off_less_taken_up_per_nm2": {"TiF4(g)": -4.8, "SiF2(g)": 2.4, "TiF3(g)": 0.71, "SiF4(g)": 0.0089}, "left_on_each_nm2": {"TiF3*": 4.1, "Si*": 2.8, "TiF2*": 0.083}, "doubt": "For its gases to leave at 400 °C, the model's crowding has to weaken their binding: TiF3's by at least 1.4 eV. On a real face they may stay, or react in another way.", "one_of_its_routes": "1/2 TiSi2(s) + TiF4(g) → 1/2 TiSi(s) + TiF3* + 1/2 SiF2(g)", "steps": [{"step": "TiF4(g) → TiF4*", "values": "as above"}, {"step": "TiF4* → TiF3* + F*", "values": "as above"}, {"step": "TiSi2(s) → TiSi(s) + Si*", "times": "1/2", "reaction_energy_eV": {"rev-vdW-DF2": -0.51, "r²SCAN+rVV10": -0.6, "optB88-vdW": -0.61, "RPBE": -0.53}}, {"step": "Si* + F* → SiF*", "times": "1/2", "values": "as above"}, {"step": "SiF* + F* → SiF2*", "times": "1/2", "values": "as above"}, {"step": "SiF2* → SiF2(g)", "times": "1/2", "values": "as above"}]}, "by_thermodynamics": {"about": "Each reactant's most favourable overall reaction by itself or with the film, whatever its rate, among the calculated solids and this network's gases, by rev-vdW-DF2's free energy at 300 °C.", "TiF4": {"reaction": "2 TiSi2(s) + TiF4(g) → 3 TiSi(s) + SiF4(g)", "electronic energy, and free energy at 200, 300 and 400 °C with each gas at 1 bar, in eV": {"rev-vdW-DF2": [-0.56, -0.35, -0.31, -0.28], "r²SCAN+rVV10": [-1.02, -0.81, -0.77, -0.74], "optB88-vdW": [-0.76, -0.55, -0.51, -0.48], "RPBE": [-0.28, -0.07, -0.03, 0.01]}, "agreement": "The functionals agree on the sign at 300 °C, where they differ by up to 0.74 eV, or 183% of its mean size."}, "SiH4": {"reaction": "SiH4(g) → Si(s) + 2 H2(g)", "electronic energy, and free energy at 200, 300 and 400 °C with each gas at 1 bar, in eV": {"rev-vdW-DF2": [-0.24, -0.74, -0.84, -0.94], "r²SCAN+rVV10": [-0.18, -0.69, -0.78, -0.88], "optB88-vdW": [-0.2, -0.7, -0.8, -0.9], "RPBE": [0.0, -0.51, -0.6, -0.7]}, "agreement": "The functionals agree on the sign at 300 °C, where they differ by up to 0.24 eV, or 32% of its mean size."}, "H2": "none"}, "decomposition_in_the_gas": {"method": "Single points in Gaussian bases in our DFT code, on PBE0-D3(BJ) structures, for the single steps that a search with the learned potential OrbMol-v2 found likeliest. Saddles have transition-state theory's rates, and bonds that break without one a ceiling, from rejoining at every collision. The rates are for 10 Pa of the vapour in 100 Pa of N2, and are forward ones alone, so less is lost where the products rejoin. Surfaces, chains and routes of several steps aren't counted, and can be far faster. Against 5 measured rates of silanes' and aluminium alkyls' eliminations at high pressure, the rates were off by a mean factor of 18.1 in ωB97M-V, 19.8 in PBE0-D3(BJ) and 86.0 in r²SCAN-D4. As free-energy barriers, in ωB97M-V, 8 differences between them of over 0.2 eV (0.68 on average) were 29% off, and 100% had the right sign. So ωB97M-V missed our pass mark (tenfold, with differences under 50% off and 85% right in sign). No transition metal's rate was checked, nor the slowing at low pressure. These rates aren't in the simulation.", "TiF4": {"fastest_at_400_°C": "TiF4 → TiF3 + F", "log10 of a ceiling on the calculated channels' forward rate per second at 200, 300 and 400 °C": {"ωB97M-V": [-42.3, -32.2, -25.2], "PBE0-D3(BJ)": [-42.5, -32.3, -25.3], "r²SCAN-D4": [-46.8, -35.9, -28.3], "ωB97M(2)": [-43.5, -33.2, -26.0], "CCSD(T)": [-43.4, -33.1, -26.0]}}, "SiH4": {"fastest_at_400_°C": "SiH4 → SiH2 + H2", "doubts": ["This molecule is one of the check's. At 837 °C and high pressure, ωB97M-V's rate for single molecules is 7.4 times too slow."], "log10 of the calculated channels' forward rate per second at 200, 300 and 400 °C": {"ωB97M-V": [-13.9, -9.4, -6.3], "PBE0-D3(BJ)": [-14.8, -10.2, -6.9], "r²SCAN-D4": [-15.2, -10.5, -7.2], "ωB97M(2)": [-14.9, -10.2, -7.0], "CCSD(T)": [-14.4, -9.8, -6.7]}}, "H2": {"fastest_at_400_°C": "H2 → 2 H", "log10 of a ceiling on the calculated channels' forward rate per second at 200, 300 and 400 °C": {"ωB97M-V": [-39.8, -31.6, -25.8], "PBE0-D3(BJ)": [-38.0, -30.1, -24.5], "r²SCAN-D4": [-39.4, -31.3, -25.6], "ωB97M(2)": [-39.8, -31.6, -25.8], "CCSD(T)": [-40.2, -31.9, -26.1]}}}}, "simulated_growth": {"about": "Simulated every 25 °C. Growth is the metal's atoms a nm² in the last cycle, and counts from 0.15. It's unlimited, as in chemical vapour deposition, if it's over 30 or if a dose of the precursor by itself still deposits over a quarter as much after 200 to 1,900 s of it, on the shared steps, which lack any traps or routes that this cycle's add. That deposit may then still be changing, by tenfold or more. What one reactant deposits otherwise is named at about that share, and etching is a net loss of the metal. Such rates assume an endless supply of gas. Self-limited growth needn't be saturated, since the cycle may clear the residues that stop a reactant by itself. A window is where growth is self-limited, the metal's share of the deposit is within 9 at.% of the film's, the precursor doesn't go on depositing with its residues, and no foreign solid is named. One is named only if it's favoured at the end of every dose (in unlimited growth, of the precursor's), among the elements and the incomplete set of compounds, nearly all binary, that were calculated. The face also has to hold over one atom a nm² of each of its foreign elements, even if only in whole ligands, so a solid may be favoured within a window too. Of several, the one that gains most for each of its atoms is named, though another may be more stable. Where the cycles swing, and no solid passes that test in all of them, one that passes it in over half of them is named. All four functionals put every checked deposition from a halide, a carbonyl or RuO4 too far uphill, by about half of its enthalpy's mean size, so a lack of growth, or etching, may be false even where they agree.", "doubt": "TiF3 leaves as fast as its vapour pressure in the model allows at 275 to 325 °C in rev-vdW-DF2; 375 to 475 °C in r²SCAN+rVV10; 325 to 400 °C in optB88-vdW. That rate is an upper bound, and the pressure can be several powers of ten off, so any etching, onset or end of growth there is unsure. Near or below the simulated amounts of Si*, DFT's layers rebuild the face or react, so their saturation is unsure, and a real face may go on reacting.", "rev-vdW-DF2": {"°C": [100, 150, 200, 250, 300, 350, 400], "Ti in a cycle": [0, 0, 0, 0, 0, 0, 0.4], "Si in a cycle": [0, 0, 0, 0, 0, 0.0073, 0.8], "Ti from the precursor alone": [0, 0, 0, 0, 0, -0.0076, -0.11], "where_the_layer_swings_from_cycle_to_cycle_so_that_the_last_ones'_mean_is_given": "300 °C", "at_375_°C_where_the_cycles_give_no_growth": {"left_on_each_nm2": {"Si*": 15, "TiF2*": 3.0, "TiF3*": 1.1}, "most_limiting_step": "TiF* → Ti* + F*, in the dose and purge of H2. Made ten times faster both ways, it raises the growth a few cycles later from 0.052 to 0.32, the most of 11 tried that pile up no residue. Over the last 20 of 200 more cycles the mean growth is 0.32 with that haste, and 0.052 without. It makes a bare adatom, which real growth may not need."}}, "r²SCAN+rVV10": {"outcomes": {"50 to 425 °C": "no growth of TiSi2", "450 to 500 °C": "self-limited growth", "525 to 575 °C": "self-limited growth; a dose converts or removes nearly all of the main solid within reach, so the amounts may depend on that assumed depth", "600 to 650 °C": "etching; a dose converts or removes nearly all of the main solid within reach, so the amounts may depend on that assumed depth"}, "°C": [100, 150, 200, 250, 300, 350, 400], "Ti in a cycle": [0, 0, 0, 0, 0, 0, 0.01], "Si in a cycle": [0, 0, 0, 0, 0, 0, 0.021], "Ti from the precursor alone": [0, 0, 0, 0, 0, 0, -0.046], "at_400_°C_where_the_cycles_give_no_growth": {"left_on_each_nm2": {"Si*": 15, "TiF3*": 2.7, "TiF2*": 1.5}, "most_limiting_step": "TiF* → Ti* + F*, in the dose and purge of H2. Made ten times faster both ways, it raises the growth a few cycles later from 0.01 to 0.048, the most of 15 tried that pile up no residue. Over the last 20 of 200 more cycles the mean growth is 0.048 with that haste, and 0.01 without. It makes a bare adatom, which real growth may not need."}}, "optB88-vdW": {"°C": [100, 150, 200, 250, 300, 350, 400], "Ti in a cycle": [0, 0, 0, 0, 0, 0.018, 0.56], "Si in a cycle": [0, 0, 0, 0, 0, 0.037, 1.1], "Ti from the precursor alone": [0, 0, 0, 0, 0, -0.026, -0.14], "at_375_°C_where_the_cycles_give_no_growth": {"left_on_each_nm2": {"Si*": 14, "TiF2*": 2.9, "TiF3*": 1.2}, "most_limiting_step": "TiF* → Ti* + F*, in the dose and purge of H2. Made ten times faster both ways, it raises the growth a few cycles later from 0.11 to 0.46, the most of 12 tried that pile up no residue. Over the last 20 of 200 more cycles the mean growth is 0.46 with that haste, and 0.11 without. It makes a bare adatom, which real growth may not need."}}, "RPBE": {"outcomes": {"50 to 325 °C": "no growth of TiSi2", "425 to 450 °C": "self-limited growth; a dose converts or removes nearly all of the main solid within reach, so the amounts may depend on that assumed depth", "475 to 650 °C": "etching; a dose converts or removes nearly all of the main solid within reach, so the amounts may depend on that assumed depth"}, "°C": [100, 150, 200, 250, 300, 350, 400], "Ti in a cycle": [0, 0, 0, 0, 0, 0.28, 2.0], "Si in a cycle": [0, 0, 0, 0, 0, 0.56, 4.0], "Ti from the precursor alone": [0, 0, 0, 0, -0.011, -0.092, "etches all within reach"], "at_325_°C_where_the_cycles_give_no_growth": {"left_on_each_nm2": {"Si*": 14, "TiF3*": 2.2, "TiF2*": 1.4, "F*": 0.06}, "most_limiting_step": "TiF* → Ti* + F*, in the dose and purge of H2. Made ten times faster both ways, it raises the growth a few cycles later from 0.03 to 0.19, the most of 13 tried that pile up no residue. Over the last 20 of 200 more cycles the mean growth is 0.19 with that haste, and 0.03 without. It makes a bare adatom, which real growth may not need."}}}, "one_simulated_cycle": {"about": "Cycle 3 of rev-vdW-DF2's simulation at 400 °C, on each nm². Only the largest amounts are given.", "doses": [{"dose": "TiF4", "gases_given_off_less_taken_up": {"TiF4(g)": -6.7, "TiF3(g)": 6.3, "SiF2(g)": 2.1}, "left_after_its_purge": {"Si*": 12, "TiF3*": 3.9, "TiF2*": 0.25}, "change_in_solids": {"TiSi2(s)": -0.054, "TiSi(s)": 0.037}}, {"dose": "SiH4", "gases_given_off_less_taken_up": {"H2(g)": 9.5, "SiH4(g)": -4.8, "SiF2(g)": 1.7}, "left_after_its_purge": {"Si*": 15, "TiF2*": 3.2, "TiF3*": 0.76}, "change_in_solids": {"TiSi2(s)": 0.23, "TiSi(s)": -0.037}}, {"dose": "H2", "gases_given_off_less_taken_up": {"SiF2(g)": 0.12}, "left_after_its_purge": {"Si*": 14, "TiF2*": 2.8, "TiF3*": 0.92, "F*": 0.057}, "change_in_solids": {"TiSi2(s)": 0.22}}]}, "simulated_window_up_to_400_°C": {"rev-vdW-DF2": "400 °C", "r²SCAN+rVV10": "none", "optB88-vdW": "400 °C", "RPBE": "350 to 400 °C", "agreement": "The functionals disagree on whether there is one.", "rev-vdW-DF2, if every adsorbate crowds every other": "400 °C", "rev-vdW-DF2, if a metal atom can join or leave the film with one halogen, as at a kink": "275 to 400 °C"}}